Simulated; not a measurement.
{"formula": "BiScSe3", "space_group": "P2_1/m", "property": "surface energy and band edges", "of": {"face": "(1 0 -2)", "termination": "Se, with Se at 0.17 Å and Sc at 0.42 Å beneath it as cut"}, "method": {"name": "r²SCAN+rVV10 on a slab, with HSE06 for the band edges that are marked so", "program": "dft", "known_error": "In our tests on ten faces, ionisation energies were on average 0.4 eV off in HSE06 and 0.8 in r²SCAN, and up to 1.1 and 1.7 too low (MgO), and seven faces' affinities 0.3 and 0.4 eV off on average, and up to 0.9 and 1.2; the surface energy is untested."}, "notes": ["The band edges are the crystal's own, and leave out the face's states in the gap.", "The cut breaks 6.5 Bi–Se (3.13 Å) and 3.2 Sc–Se (2.74 Å) bonds per nm², for the two new faces together.", "The slab is bare and stoichiometric. A learned potential (PET-OMat) chose its cut and starting positions, from which r²SCAN+rVV10 relaxed it, with its middle held. A reconstruction may have been missed.", "The remaining notes are on the crystal's structure and ground state.", "Without spin–orbit coupling, the gap in r²SCAN+rVV10 of a compound of Pb, Bi or Po can be far wider than the real one, as it is in PbTe and Bi₂Te₃.", "With spin–orbit coupling a gap in r²SCAN+rVV10 is usually too narrow, so it needn't be nearer the real one than the gap without."], "values": {"surface_energy_J_per_m2": 0.45, "ionisation_energy_eV": 5.35, "electron_affinity_eV": 4.18, "ionisation_energy_hse06_eV": 5.48, "electron_affinity_hse06_eV": 3.94, "gap_at_face_eV": 0.85, "empty_surface_states_below_conduction_bottom_eV": 0.31, "tensile_surface_stress_averaged_over_directions_N_per_m": 0.7, "outer_atoms_move_out_from_slab_middle_A": {"Se": 0.01}}, "structure": {"cell": {"a": 6.723, "b": 3.975, "c": 10.41, "beta": 100.09}, "sites": [["Bi", "2e", 0.1511, 0.25, 0.1483], ["Sc", "2e", 0.2656, 0.25, 0.5148], ["Se", "2e", 0.5364, 0.25, 0.3467], ["Se", "2e", 0.7367, 0.25, 1.0144], ["Se", "2e", 0.9466, 0.25, 0.6388]], "relaxed_in": "r²SCAN+rVV10", "starting_structure": "a calculated one from the Alexandria database", "slab": {"atoms": 50, "thickness_A": 22.2, "surface_cell": {"a": 3.97, "b": 15.5, "gamma": 90.0}}}, "ground_state": {"method": "r²SCAN+rVV10", "program": "dft", "energy_above_hull_meV_per_atom": 35, "magnetic_order": "none"}, "notes_on_the_results": {"notes": ["The values leave out spin–orbit coupling, which takes the crystal's gap from 1.16 to 0.63 eV, and can move both band edges.", "Another cut of this face gives 0.45 J/m²."]}, "run_times": {"this_property": ["The learned potential PET-OMat, first guess at the structure, which DFT may not use (10 atoms): 8 s on 4 vCPUs (Intel Xeon).", "The learned potential PET-OMat, screening and relaxations of candidate slabs, 3 runs (at most 128 atoms): from 42 s (1 face) to 3.8 min (14 faces) on 16 vCPUs (AMD EPYC), summing to 5.7 min.", "r²SCAN+rVV10 relaxation in a fixed cell, 3 runs (cell with vacuum): from 20 s (20 atoms, 15 k-points, 9 steps) to 33 s (30 atoms, 10 k-points, 9 steps) on 16 vCPUs (AMD EPYC), summing to 75 s.", "r²SCAN+rVV10 single point, 5 runs: from 8 s (10 atoms, 54 k-points) to 34 s (30 atoms, 12 k-points, cell with vacuum) on 4 vCPUs, summing to 89 s.", "r²SCAN+rVV10 single point (30 atoms, 12 k-points, cell with vacuum): 29 s on 16 vCPUs (Intel Xeon).", "r²SCAN+rVV10 relaxation in a fixed cell, 5 runs (cell with vacuum): from 26 s (40 atoms, 10 k-points, 4 steps) to 59 s (50 atoms, 10 k-points, 7 steps) on 16 vCPUs (AMD EPYC), summing to 3.3 min.", "r²SCAN+rVV10 single point, 7 runs (cell with vacuum): from 12 s (30 atoms, 8 k-points) to 43 s (50 atoms, 16 k-points) on 16 vCPUs (AMD EPYC), summing to 3.1 min.", "r²SCAN+rVV10 single point, 3 runs: from 19 s (10 atoms, 128 k-points) to 35 s (30 atoms, 4 k-points, cell with vacuum) on 4 vCPUs (AMD EPYC), summing to 77 s.", "r²SCAN+rVV10 single point with band energies, 4 runs (cell with vacuum): from 23 s (30 atoms, 18 k-points, bands at 26 k-points) to 99 s (50 atoms, 16 k-points, bands at 21 k-points) on 16 vCPUs (AMD EPYC), summing to 4.6 min.", "r²SCAN+rVV10 single point with band energies, 2 runs (10 atoms, bands at 1 k-point): 11 s (30 k-points) and 14 s (70 k-points) on 4 vCPUs (AMD EPYC).", "HSE06 single point with band energies (10 atoms, 70 k-points, bands at 5 k-points): 31 s on 16 vCPUs (AMD EPYC).", "HSE06 single point, 4 runs (cell with vacuum): from 34 s (20 atoms, 8 k-points) to 2.0 min (30 atoms, 10 k-points) on 16 vCPUs (AMD EPYC), summing to 5.8 min.", "Together these used 6.8 vCPU-hours.", "These runs were for 4 cuts of its faces together."]}}